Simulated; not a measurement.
{"formula": "Co2PdPt8", "space_group": "C2/m", "property": "plasma frequency and Fermi velocity", "method": {"name": "r²SCAN", "program": "The DFT code and BoltzTraP2 26.3.1", "known_error": "In our tests on 28 metals, its plasma frequencies missed the measured ones by 13% in the median and were mostly too high, most of all in the magnets Fe and FeSn, at 1.7 and 2.6 times the measured."}, "notes": ["BoltzTraP2 interpolated the bands from 15425 irreducible k-points. The sums over the Fermi surface are at 300 K, without spin–orbit coupling. The plasma frequency is Drude's, unscreened. All electrons are taken to have one mean free path λ, which isn't calculated. Correlations that make electrons heavier are left out.", "These are the figures of the magnetic order that is given, and can change much with that order.", "The remaining notes are on the crystal's structure and ground state.", "r²SCAN puts the magnetic metals Cr, Fe and Co too low in energy beside many of their compounds, so one that has been made can seem unstable, most of all where that element is among its competing phases.", "r²SCAN can give a metal moments that are too large, or that the real one lacks, and can choose the wrong order."], "values": {"plasma_frequency_eV": 4.11, "rms_fermi_velocity_1e5_m_per_s": 3.19, "resistivity_times_mean_free_path_1e-16_ohm_m2": 11.0, "lowest_plasma_frequency_eV": 3.74, "highest_plasma_frequency_eV": 4.29, "resistivity_times_mean_free_path_along_best_axis_1e-16_ohm_m2": 9.67, "resistivity_times_mean_free_path_along_worst_axis_1e-16_ohm_m2": 13.5, "spin_polarisation_of_current_percent": 7}, "structure": {"cell": {"a": 14.081, "b": 3.856, "c": 6.15, "beta": 105.06}, "sites": [["Co", "4i", 0.2716, 0, 0.3651], ["Pd", "2a", 0, 0, 0], ["Pt", "4i", 0.098, 0, 0.4583], ["Pt", "4i", 0.1828, 0, 0.9146], ["Pt", "4i", 0.357, 0, 0.8012], ["Pt", "4i", 0.4508, 0, 0.2755]], "relaxed_in": "r²SCAN", "starting_structure": "a calculated one from the Alexandria database"}, "ground_state": {"method": "r²SCAN", "program": "dft", "energy_above_hull_meV_per_atom": 23, "magnetic_order": "ferromagnetic"}, "notes_on_the_results": {"notes": ["The plasma frequency is 4.29 eV along b, 4.26 along c and 3.74 normal to the bc plane, with a root mean square of 4.11.", "The resistivity times λ is 9.67 × 10⁻¹⁶ Ω m² along b, 10.5 at 5° from c and 13.5 at 5° from the normal to the bc plane, with a harmonic mean of 11.0.", "The mean plasma frequency is 3.01 eV for the majority spin and 2.79 eV for the minority spin, which add in squares. In these sums the two spins have 0.35 and 0.58 states per eV and atom, with root-mean-square velocities of 3.79 and 2.76 × 10⁵ m/s. With one relaxation time, the current's spin polarisation is 7%, in favour of the majority spin."]}, "run_times": {"this_property": ["r²SCAN single point with band energies, 77 runs (11 atoms, 588 k-points, spin-polarised): from 35 s (bands at 386 k-points) to 82 s (bands at 387 k-points) on 16 vCPUs (AMD EPYC), summing to 70 min.", "BoltzTraP2, band interpolation and Boltzmann transport, 4 runs (11 atoms, 19 bands): from 11 s (128 irreducible k-points) to 71 s (2,740 irreducible k-points) on 4 vCPUs (AMD EPYC), summing to 1.9 min.", "BoltzTraP2, band interpolation and Boltzmann transport, 2 runs (11 atoms, 19 bands): 3.0 min (7,352 irreducible k-points) and 12 min (15,425 irreducible k-points) on 32 vCPUs.", "Together these used 27 vCPU-hours."]}}